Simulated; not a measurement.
{"material": "amorphous SiO₂/largely crystalline HfO₂ with an oxide layer of 50% Tm and 50% Zr", "family": "dipole layers between amorphous silica and largely crystalline hafnia", "design": {"dopant": "Tm", "codopant": "Zr", "share": 50}, "added_cations_1e14_per_cm2": {"Tm": 3.63, "Zr": 3.63}, "method": "Learned potentials made this structure. NEP89 quenched the two films, and PET-MAD relaxed them, and then, with every mass set to 25 u, melted the middle of the stack at 5000 K, held it at 3200 K for 4.5 ps, cooled it to 1400 K in 9 ps and then to 100 K, and relaxed it. r²SCAN in our DFT code at 500 eV (PAW, Γ point, dipole correction) then relaxed it for up to 12 steps, towards 0.12 eV/Å. Atoms tagged 0 stayed where the potentials put them, and those tagged 2 moved as one body. The undoped stacks' and crystalline oxides' values were calculated beforehand in our DFT code, with the same PAW files. A threshold shift is the vacuum step of a blank, which is the same stack with a layer of HfO₂, less this stack's. The learned potential is poor for open 4f shells, so it melted Lu in place of Tm, and only the DFT relaxation tells the two apart. There Tm is trivalent, with its 4f electrons held in the core, so their levels are left out of the gap.", "check_against_measurements": "This method missed its check: for six elements, differences between mean shifts were 0.32 V off, where 0.25 was allowed and predicting no change gives 0.44. That supports a large change's direction, and not its size. The other quantities are unchecked. No measured shift was compared for Tm. No measured shift was compared for Zr.", "limits": "There is no silicon channel, gate metal or fixed charge, and the layer was put at the interface by hand. The potentials have no explicit long-range electrostatics. PET-MAD's energies favour large dipoles more than r²SCAN's do, so it probably exaggerates differences between layers. The slab's free faces can set its gap. The melt's height is fixed by an assumed volume for each oxide, which the added thickness mostly repeats.", "note": "This is one small glass. Its step scatters from glass to glass by 0.6 to 1.2 V, depending on the layer, so only the mean of many is a prediction. A state's shares are as our DFT code divides it among the atoms, and another division would give other shares.", "caution": "Some of these results are doubtful; see the notes after them.", "zero_of_the_shifts": "The blank only adds HfO₂ to HfO₂, which should shift nothing, yet its vacuum step lies 0.26 ± 0.05 V from that of the stack with no layer, for an unknown cause. So the zero of these shifts is unsure by about that much, and those from the blank were mostly more negative than the measured ones. This layer's mean shift is negative from the blank and positive from the stack with no layer, so the calculation doesn't show which way it moves a threshold.", "threshold_shift_of_all_cells_V": {"mean": -0.135, "standard_error": 0.071, "cells": 128, "mean_from_the_stack_with_no_layer": 0.13}, "r2SCAN": {"vacuum_step_hafnia_less_silica_eV": -0.938, "slab_gap_eV": 4.153, "highest_filled_state_shares": {"Si": 0.01, "O": 0.96, "Hf": 0.01, "Tm": 0.01, "Zr": 0.01}, "lowest_empty_state_shares": {"Si": 0.01, "O": 0.44, "Hf": 0.51, "Tm": 0.01, "Zr": 0.03}, "threshold_shift_V": -0.602, "largest_force_left_eV_per_angstrom": 0.074, "dopants": {"Tm": {"effective_coordination_number": 5.09, "oxygen_bond_angstrom": 2.233, "share_of_its_oxygens_on_Si": 0.41, "share_of_its_oxygens_on_Hf": 0.35}, "Zr": {"effective_coordination_number": 5.16, "oxygen_bond_angstrom": 2.074, "share_of_its_oxygens_on_Si": 0.3, "share_of_its_oxygens_on_Hf": 0.4}}, "Si_O_Si_bridges": 42, "oxygens_on_one_Si": 12, "O_O_bonds": 0}, "structure_from_the_learned_potentials": {"cell_angstrom": [10.5, 10.5, 30.0], "elements": "Si O Si O O O O Si Si Si O Si Si O O O O O Si O O O Si Si O O Si O O Si Si O Si O O O O O Si O O Si O O O O O Si Si O O O O Si Si O O O O O O Si Si O O O O Si O Si O O O Hf Hf O Hf Hf O Hf Hf O O O O O O O O O Hf Hf Hf O O O O O O O Hf Hf Hf Hf O O O O Hf O O O Hf O O Hf O O O O O Hf O O O O O Hf O O O O Hf O Hf Hf Hf Hf O O O O O Hf Tm Tm O Zr O O O O O Zr Zr O O O Tm Tm Zr O O O O O", "tags": "1111100100001101100111010101011000010011100001010010110000011100101110112221112112112111112221111212111212121111121222121121221211121111121112211111111111111111111111", "positions_angstrom": [[6.322, 7.01, 9.88], [4.741, 8.378, 16.363], [1.775, 4.425, 10.926], [3.176, 0.668, 11.946], [7.241, 0.484, 10.119], [4.228, 0.771, 6.341], [3.615, 0.023, 8.695], [9.966, 6.134, 10.378], [8.544, 1.323, 6.457], [1.654, 8.799, 6.961], [7.317, 7.693, 6.438], [6.32, 3.353, 6.493], [8.293, 3.762, 11.511], [7.419, 3.032, 10.326], [10.498, 6.438, 8.882], [6.537, 6.32, 11.293], [8.878, 4.994, 10.59], [3.289, 8.769, 6.792], [4.272, 9.977, 7.31], [6.532, 8.582, 10.138], [0.721, 5.61, 11.318], [8.283, 6.704, 13.878], [1.027, 1.058, 6.172], [5.988, 2.992, 9.591], [3.034, 5.487, 8.358], [5.004, 2.061, 10.549], [7.544, 6.204, 7.081], [9.33, 7.536, 10.848], [8.376, 9.32, 8.321], [4.694, 1.21, 11.893], [4.82, 1.131, 14.785], [3.107, 3.1, 7.467], [0.102, 6.146, 7.302], [7.594, 2.522, 5.908], [7.888, 10.376, 6.041], [5.702, 7.759, 13.898], [9.104, 5.886, 6.774], [1.35, 9.315, 8.503], [1.769, 1.445, 11.745], [9.649, 10.185, 10.334], [1.88, 3.101, 11.9], [2.081, 4.222, 8.002], [1.308, 1.248, 7.778], [0.946, 4.78, 6.995], [2.177, 1.953, 5.394], [1.023, 4.778, 14.149], [8.712, 1.345, 8.101], [6.801, 9.796, 11.121], [7.343, 9.203, 7.041], [6.665, 4.953, 6.5], [4.79, 1.98, 13.324], [1.139, 9.95, 5.914], [5.588, 10.351, 11.99], [4.057, 5.5, 9.601], [8.544, 0.18, 9.225], [5.803, 9.532, 7.433], [6.145, 2.661, 7.971], [0.892, 7.412, 6.653], [7.179, 6.339, 8.659], [7.272, 4.123, 12.704], [1.433, 3.816, 9.45], [9.56, 9.008, 11.478], [2.012, 0.276, 8.889], [4.918, 3.121, 5.656], [3.218, 5.156, 10.952], [10.025, 1.533, 5.812], [1.466, 0.948, 10.244], [6.006, 8.511, 17.325], [5.239, 4.418, 9.53], [3.613, 2.255, 6.167], [4.737, 6.947, 9.528], [8.037, 9.401, 12.171], [2.1, 9.71, 22.757], [9.106, 8.039, 23.887], [0.366, 5.602, 22.279], [9.357, 4.512, 18.421], [9.115, 2.717, 21.679], [9.057, 2.682, 17.502], [9.115, 4.612, 22.785], [3.566, 5.44, 18.35], [5.602, 7.851, 20.174], [7.356, 6.794, 24.015], [5.655, 1.68, 19.601], [7.36, 1.082, 21.449], [5.604, 1.646, 23.462], [2.076, 10.023, 18.847], [9.056, 1.839, 19.663], [10.448, 6.72, 16.351], [0.333, 6.411, 20.314], [5.802, 9.606, 18.542], [3.847, 0.311, 23.294], [7.348, 0.31, 23.306], [5.603, 8.047, 23.881], [3.992, 1.145, 21.496], [2.449, 7.077, 18.361], [0.325, 8.056, 18.558], [2.13, 1.753, 19.917], [3.858, 9.233, 24.598], [8.684, 7.016, 18.356], [9.106, 1.642, 23.478], [0.38, 0.588, 19.582], [2.077, 1.055, 16.715], [3.748, 0.506, 19.568], [3.866, 5.605, 22.278], [3.911, 9.013, 20.325], [2.105, 1.646, 23.46], [7.151, 6.142, 20.339], [2.095, 7.14, 22.081], [7.393, 5.44, 18.47], [3.862, 3.674, 21.244], [0.379, 1.636, 17.768], [7.387, 8.913, 20.418], [2.081, 2.751, 21.706], [5.616, 4.619, 22.774], [0.227, 8.818, 12.532], [0.345, 0.308, 23.305], [5.596, 7.139, 22.075], [3.856, 6.792, 24.018], [5.94, 7.063, 18.207], [0.352, 9.228, 24.606], [0.943, 9.967, 16.265], [7.433, 0.368, 19.491], [7.345, 9.231, 24.606], [1.851, 4.54, 18.316], [2.115, 4.616, 22.776], [0.356, 6.788, 24.024], [7.355, 3.651, 21.2], [7.371, 5.603, 22.277], [0.349, 3.729, 21.237], [4.044, 6.283, 20.279], [7.41, 1.378, 17.653], [5.605, 9.711, 22.746], [5.706, 2.565, 17.633], [0.357, 9.239, 20.706], [0.396, 5.949, 18.226], [9.288, 8.06, 20.112], [5.604, 2.695, 21.668], [2.102, 8.042, 23.886], [2.203, 7.756, 14.325], [1.802, 2.483, 15.351], [0.26, 1.254, 21.526], [9.109, 7.135, 22.079], [9.1, 9.706, 22.76], [2.001, 8.139, 19.996], [1.332, 9.72, 14.182], [7.371, 8.985, 14.404], [7.297, 3.855, 17.164], [0.151, 2.998, 14.015], [9.486, 2.785, 15.565], [3.64, 5.554, 16.284], [3.831, 1.416, 17.751], [9.538, 3.044, 12.254], [3.368, 0.362, 15.063], [9.7, 8.62, 16.907], [4.016, 7.174, 14.917], [9.615, 8.861, 14.903], [5.311, 4.327, 18.543], [4.606, 5.42, 13.881], [3.306, 4.013, 14.851], [10.466, 6.772, 14.196], [6.561, 5.913, 13.186], [7.455, 8.65, 16.578], [6.111, 0.202, 14.871], [4.856, 2.544, 15.717], [0.851, 1.087, 13.026], [9.145, 9.879, 18.753]]}, "structure_after_r2SCAN": {"cell_angstrom": [10.5, 10.5, 30.0], "elements": "Si O Si O O O O Si Si Si O Si Si O O O O O Si O O O Si Si O O Si O O Si Si O Si O O O O O Si O O Si O O O O O Si Si O O O O Si Si O O O O O O Si Si O O O O Si O Si O O O Hf Hf O Hf Hf O Hf Hf O O O O O O O O O Hf Hf Hf O O O O O O O Hf Hf Hf Hf O O O O Hf O O O Hf O O Hf O O O O O Hf O O O O O Hf O O O O Hf O Hf Hf Hf Hf O O O O O Hf Tm Tm O Zr O O O O O Zr Zr O O O Tm Tm Zr O O O O O", "tags": "1111100100001101100111010101011000010011100001010010110000011100101110112221112112112111112221111212111212121111121222121121221211121111121112211111111111111111111111", "positions_angstrom": [[6.326, 7.033, 9.872], [4.879, 8.675, 16.285], [1.774, 4.482, 10.908], [3.18, 0.73, 11.993], [7.244, 0.507, 10.101], [4.228, 0.771, 6.341], [3.615, 0.023, 8.695], [9.948, 6.162, 10.368], [8.544, 1.323, 6.457], [1.654, 8.799, 6.961], [7.317, 7.693, 6.438], [6.32, 3.353, 6.493], [8.299, 3.826, 11.518], [7.381, 3.059, 10.384], [10.498, 6.438, 8.882], [6.565, 6.375, 11.289], [8.852, 5.03, 10.545], [3.289, 8.769, 6.792], [4.272, 9.977, 7.31], [6.525, 8.612, 10.104], [0.704, 5.646, 11.306], [8.404, 6.87, 13.876], [1.027, 1.058, 6.172], [5.983, 3.008, 9.586], [3.034, 5.487, 8.358], [4.968, 2.048, 10.47], [7.544, 6.204, 7.081], [9.33, 7.574, 10.824], [8.376, 9.32, 8.321], [4.708, 1.248, 11.851], [4.96, 1.359, 14.714], [3.107, 3.1, 7.467], [0.102, 6.146, 7.302], [7.594, 2.522, 5.908], [7.888, 10.376, 6.041], [5.863, 7.948, 13.861], [9.104, 5.886, 6.774], [1.35, 9.315, 8.503], [1.79, 1.518, 11.727], [9.688, 10.222, 10.296], [1.915, 3.169, 11.888], [2.081, 4.222, 8.002], [1.308, 1.248, 7.778], [0.946, 4.78, 6.995], [2.177, 1.953, 5.394], [1.163, 4.958, 14.077], [8.712, 1.345, 8.101], [6.796, 9.816, 11.091], [7.343, 9.203, 7.041], [6.665, 4.953, 6.5], [4.896, 2.103, 13.207], [1.139, 9.95, 5.914], [5.578, 10.371, 11.952], [4.064, 5.525, 9.591], [8.544, 0.18, 9.225], [5.803, 9.532, 7.433], [6.145, 2.661, 7.971], [0.892, 7.412, 6.653], [7.179, 6.339, 8.659], [7.338, 4.241, 12.741], [1.432, 3.834, 9.451], [9.59, 9.045, 11.433], [2.012, 0.276, 8.889], [4.918, 3.121, 5.656], [3.211, 5.218, 10.939], [10.025, 1.533, 5.812], [1.504, 0.983, 10.24], [6.157, 8.846, 17.225], [5.238, 4.437, 9.527], [3.613, 2.255, 6.167], [4.743, 6.968, 9.514], [8.067, 9.452, 12.11], [2.296, 10.072, 22.632], [9.302, 8.401, 23.762], [0.563, 5.964, 22.154], [9.543, 4.86, 18.314], [9.311, 3.082, 21.563], [9.232, 3.019, 17.417], [9.311, 4.974, 22.659], [3.743, 5.735, 18.284], [5.779, 8.201, 20.058], [7.552, 7.156, 23.89], [5.843, 2.033, 19.476], [7.548, 1.45, 21.326], [5.8, 2.008, 23.336], [2.266, 10.388, 18.685], [9.245, 2.188, 19.545], [10.637, 7.008, 16.266], [0.502, 6.764, 20.202], [5.964, 9.961, 18.424], [4.043, 0.673, 23.169], [7.544, 0.672, 23.181], [5.799, 8.409, 23.756], [4.187, 1.512, 21.375], [2.62, 7.37, 18.295], [0.518, 8.403, 18.453], [2.316, 2.086, 19.808], [4.054, 9.595, 24.472], [8.879, 7.364, 18.241], [9.302, 2.005, 23.352], [0.559, 0.947, 19.464], [2.245, 1.256, 16.638], [3.948, 0.864, 19.451], [4.063, 5.967, 22.152], [4.086, 9.367, 20.202], [2.301, 2.009, 23.334], [7.373, 6.513, 20.217], [2.291, 7.502, 21.955], [7.593, 5.786, 18.36], [4.051, 4.038, 21.11], [0.552, 1.955, 17.642], [7.559, 9.278, 20.307], [2.275, 3.107, 21.586], [5.813, 4.981, 22.649], [0.287, 8.875, 12.455], [0.542, 0.67, 23.179], [5.793, 7.501, 21.95], [4.052, 7.154, 23.893], [6.133, 7.406, 18.106], [0.548, 9.59, 24.481], [1.06, 10.199, 16.2], [7.616, 0.716, 19.375], [7.542, 9.594, 24.481], [2.031, 4.836, 18.248], [2.312, 4.978, 22.651], [0.553, 7.15, 23.899], [7.552, 4.02, 21.066], [7.567, 5.965, 22.152], [0.545, 4.094, 21.116], [4.277, 6.621, 20.165], [7.59, 1.726, 17.541], [5.801, 10.074, 22.62], [5.888, 2.898, 17.496], [0.536, 9.604, 20.584], [0.601, 6.277, 18.143], [9.457, 8.408, 19.993], [5.8, 3.058, 21.539], [2.298, 8.404, 23.761], [2.326, 7.957, 14.243], [1.928, 2.663, 15.231], [0.448, 1.624, 21.408], [9.305, 7.498, 21.954], [9.296, 10.068, 22.635], [2.17, 8.516, 19.867], [1.368, 9.879, 14.115], [7.51, 9.209, 14.338], [7.483, 4.203, 17.045], [0.278, 3.168, 13.943], [9.604, 3.052, 15.47], [3.786, 5.841, 16.224], [3.999, 1.766, 17.639], [9.586, 3.142, 12.213], [3.528, 0.58, 15.033], [9.865, 8.917, 16.822], [4.146, 7.432, 14.857], [9.764, 9.102, 14.796], [5.5, 4.65, 18.426], [4.7, 5.655, 13.834], [3.376, 4.28, 14.8], [10.585, 6.947, 14.119], [6.675, 6.059, 13.201], [7.609, 8.968, 16.496], [6.257, 0.438, 14.804], [5.022, 2.813, 15.581], [0.837, 1.193, 12.981], [9.322, 10.221, 18.634]]}, "notes_on_the_results": {"known_limit": "Where our DFT code holds a lanthanide's 4f shell in the core, it uses pslibrary's PAW files with an added f projector. That projector was set by agreement with VASP, so a repeat in VASP isn't wholly independent. "}, "run_times": ["melt and quench of 2 cells with the learned potential PET-MAD, 64 runs (166 atoms): 2,627 to 6,850 s each on 4 vCPUs (AMD EPYC, Intel Xeon).", "r²SCAN relaxation in our DFT code, 128 runs (166 atoms): 137 to 1,995 s each on 16 vCPUs (AMD EPYC, Intel Xeon).", "HSE06 single point in our DFT code, 4 runs (166 atoms): 693 to 1,357 s each on 16 vCPUs (AMD EPYC, Intel Xeon)."]}